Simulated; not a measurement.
{"formula": "SrAu", "space_group": "P2_1/m", "property": "optical response and colour of a metal", "method": {"name": "r²SCAN", "program": "dft", "known_error": "In our tests on 21 metals, its reflectance near 633 nm missed the measured one by 4 percentage points in the median, but by 19 to 28 in copper, TiN and AuAl₂, and in an earlier test by 38 in VN."}, "notes": ["The spectrum is that of independent particles, without local fields or spin–orbit coupling. The free electrons' damping isn't calculated, but taken as 0.1 eV. The transitions between bands are smeared by 0.1 eV, and their lifetimes, which would smooth peaks and dips, are left out.", "A reflectance is a flat surface's at normal incidence, and the colour is that of its mirror reflection in daylight. They and ε are means over polarisations. The film is free-standing and has that mean ε, and the sunlight is AM1.5G. The sphere is far smaller than the wavelength, and a value for a range is a mean over photon energy. The dip is the lowest clear local minimum from 390 to 750 nm, and its place is only rough.", "r²SCAN puts the filled d bands of Au too high, so any transitions from them begin too low, in a true metal by some tenths of an eV.", "The lowest plasmon is taken as the first energy at which ε₁ rises through zero with an ε₂ under 2, or under 5 if that zero is sharp. The strongest peak of energy loss can lie far higher."], "structure": {"cell": {"a": 6.182, "b": 4.726, "c": 40.369, "beta": 94.25}, "sites": [["Sr", "2e", 0.0279, 0.25, 0.0862], ["Sr", "2e", 0.4587, 0.25, 0.8861], ["Sr", "2e", 0.555, 0.25, 0.5863], ["Sr", "2e", 0.6513, 0.25, 0.2864], ["Sr", "2e", 0.654, 0.25, 0.7863], ["Sr", "2e", 0.7503, 0.25, 0.4863], ["Sr", "2e", 0.7365, 0.25, 0.9863], ["Sr", "2e", 0.8467, 0.25, 0.1863], ["Sr", "2e", 0.8351, 0.25, 0.6861], ["Sr", "2e", 0.9312, 0.25, 0.3861], ["Au", "2e", 0.0418, 0.25, 0.5577], ["Au", "2e", 0.1382, 0.25, 0.2577], ["Au", "2e", 0.1402, 0.25, 0.7578], ["Au", "2e", 0.2232, 0.25, 0.9577], ["Au", "2e", 0.2363, 0.25, 0.4579], ["Au", "2e", 0.3323, 0.25, 0.1577], ["Au", "2e", 0.3217, 0.25, 0.6579], ["Au", "2e", 0.4176, 0.25, 0.3579], ["Au", "2e", 0.5138, 0.25, 0.0578], ["Au", "2e", 0.9455, 0.25, 0.8578]], "relaxed_in": "r²SCAN", "starting_structure": "a measured one from the Crystallography Open Database"}, "values": {"unscreened_plasma_energy_of_free_electrons_eV": 2.92, "least_unscreened_plasma_energy_over_polarisations_eV": 2.34, "polarisation_of_plasmon_and_onset": "in the direction in which the crystal conducts best", "lowest_plasmon_eV": 7.54, "interband_onset_eV": null, "reflectance_percent": {"450 nm": 32, "550 nm": 52, "633 nm": 62, "650 nm": 62}, "permittivity_at_633_nm": {"ε1": -6.5, "ε2": 7.4}, "dip_in_reflectance": {"wavelength_nm": 410, "reflectance_percent": 32}, "interband_ε2": {"0.5 eV": 48, "0.75 eV": 40, "1 eV": 35, "1.25 eV": 22, "1.5 eV": 12, "2 eV": 6.8, "3 eV": 6.0, "5 eV": 4.4}, "plasmonic_quality_−ε1/ε2_at_633_nm": 0.88, "colour_CIELAB": {"L*": 76, "a*": 8, "b*": 22, "C*": 23}, "sunlight_absorbed_by_an_opaque_piece_percent": 41, "daylight_through_a_10_nm_film_percent": 58, "width_of_hyperbolic_range_eV": 0.0, "absorption_of_a_small_sphere_in_water_um2_per_um3": {"400 to 700 nm": 36, "700 to 1350 nm": 7.2}, "mean_interband_ε2_from_800_to_2500_nm": 31}, "ground_state": {"method": "r²SCAN", "program": "dft", "energy_above_hull_meV_per_atom": 0, "magnetic_order": "none"}, "notes_on_the_results": {"notes": ["The free electrons' plasma energy is 2.92 eV (3.6 along b, 2.7 at 9° from a and 2.3 nearly perpendicular to the ab plane). The plasmon is given for light polarised in the direction in which the crystal conducts best. That polarisation's ε₁ first rises through zero at 2.44 eV, but with an ε₂ of 4.3 that is too damped to count as a plasmon. With such a loss a zero counts only if its width is under a fifth of its energy, and this one's width is 0.94 eV. The lowest zero that is sharp, or has little loss, is the plasmon at 7.54 eV.", "Up to 8 eV, the mean ε₂ of the transitions between bands has local peaks of 6.8 at 3.4 eV and 4.4 at 5.0 eV. For light polarised in the direction in which the crystal conducts best, the ε₂ of the transitions between bands is already over 1 at 0.3 eV, the lowest energy that is looked at, so no onset is given. A clear window, in which it stays under 1 just above the plasmon, is looked for only where the plasmon lies under 5 eV.", "At 633 nm, by axis, ε is −8.8 + 5.9i along b, −6.1 + 8.4i perpendicular to the bc plane and −4.5 + 7.8i along c. Depending on the polarisation, the reflectance runs from 54 to 72%, a contrast of 18 points.", "Between 0.5 and 5 eV, a small sphere of it in water absorbs with its most prominent peak at 2.27 eV, where its cross-section for each volume is 57 μm² per μm³ and ε is −2.8 + 3.1i for the polarisation that absorbs most. The sphere's plasmon needs ε₁ near −3.5 and a small ε₂.", "From 3.82 eV to 6.10 eV, ε₁ is negative for one polarisation and positive for another, and that is the widest of several such stretches. But to count as hyperbolic it has to be larger in size than ε₂ in both, and no such range is 0.05 eV wide. Within that stretch it comes nearest at 3.97 eV, where ε is −2.0 + 4.1i perpendicular to the bc plane and 0.96 + 1.9i along c."]}, "run_times": {"this_property": ["r²SCAN single point with independent-particle optics (40 atoms, 60 k-points, 30-point k-mesh for the optics, 712 bands, k·p interpolation between the k-points): 6.8 min on 16 vCPUs (AMD EPYC)."]}}